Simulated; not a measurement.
{"formula": "BaLaCuO4", "space_group": "I4mm", "property": "relaxed structure and formation energy", "method": {"name": "r²SCAN", "program": "dft", "known_error": "On oxides and halides in our tests, it missed measured formation enthalpies by 0.07 eV per atom and volumes by 1% on average. Its competing phases and elements may have used one too. Put on one zero, their energies agreed within 0.13 meV per atom in nine of ten, but about one magnetic run in fifty ended in another state."}, "notes": ["A learned potential took the relaxation's first steps, and DFT finished it. No distortion of lower symmetry was looked for, except any that an order of spins or orbitals brings, so the crystal may be unstable against one.", "The hull is built from a list of measured and predicted phases of these elements, in the same method. Most of those were relaxed by a learned potential and then loosely by DFT, which in a few left the potential's cell as it was.", "In our tests the cohesive energies of 22 transition metals missed by 0.4 eV per atom on average, and a compound carries its elements' errors in proportion.", "A label such as O1 counts that element's sites, in the structure's order.", "The formation energy is relative to bcc Ba, double hcp La, fcc Cu and O₂ molecules.", "Our list of phases has no other structure of this formula, so none was compared.", "Its gap is called direct or indirect in the zone of the magnetic cell, which is twice as large as the crystal's primitive cell and folds its bands.", "r²SCAN can choose the wrong magnetic order, or give one to a crystal that really has none."], "caution": "Some of these results are doubtful; see the notes after them.", "values": {"formation_energy_eV_per_atom": -2.431, "energy_above_hull_meV_per_atom": 21, "cohesive_energy_eV_per_atom": 5.46, "band_gap_eV": 0.68, "gap_is_direct": true, "least_direct_gap_eV": 0.68, "density_g_per_cm3": 6.82, "volume_Å3_per_atom": 14.03, "magnetic_order": "antiferromagnetic", "kind_of_order_is_decided_in_this_method": true, "net_moment_μB_per_formula_unit": 0.0, "dimensions_of_bonding": 3, "is_polar": true, "nearest_neighbours_Å": {"Cu–O": 1.96, "La–O": 2.4, "Ba–O": 2.57}, "neighbours": {"Ba": "9 O (1 at 2.57, 4 at 2.78 and 4 at 2.80 Å)", "La": "9 O (1 at 2.40, 4 at 2.54 and 4 at 2.77 Å)", "Cu": "6 O (4 at 1.96, 1 at 2.00 and 1 at 2.30 Å) [CuO₆ octahedron, uneven bonds, angles 87 to 93°]", "O1": "1 Cu at 2.30 Å, 1 La at 2.40 Å and 4 Ba at 2.80 Å", "O2": "1 Cu at 2.00 Å, 1 Ba at 2.57 Å and 4 La at 2.77 Å", "O3": "2 Cu at 1.96 Å (173° apart), 2 La at 2.54 Å and 2 Ba at 2.78 Å"}, "shortest_distances_of_other_pairs_Å": {"La–Cu": 3.27, "Ba–Cu": 3.33, "Ba–La": 3.6, "Ba–Ba": 3.91, "La–La": 3.91, "Cu–Cu": 3.91}, "lowest_mixture_of_other_formulas": [{"formula": "La2O3", "space_group": "P-3m1", "share_of_atoms": 0.357, "formation_energy_eV_per_atom": -3.683, "structure_is_from": "the Materials Project"}, {"formula": "BaCu2O4", "space_group": "Cmmm", "share_of_atoms": 0.333, "formation_energy_eV_per_atom": -1.446, "structure_is_from": "our own calculations"}, {"formula": "Ba4Cu2O7", "space_group": "P2_1/c", "share_of_atoms": 0.309, "formation_energy_eV_per_atom": -2.115, "structure_is_by_analogy": true}], "energy_above_that_mixture_meV_per_atom": 21}, "structure": {"cell": {"a": 3.907, "c": 12.874}, "sites": [["Ba", "2a", 0, 0, 0], ["La", "2a", 0, 0, 0.28], ["Cu", "2a", 0, 0, 0.6445], ["O", "2a", 0, 0, 0.4661], ["O", "2a", 0, 0, 0.8003], ["O", "4b", 0, 0.5, 0.1536]], "relaxed_in": "r²SCAN", "before_relaxation": {"source": "a calculated one from the Alexandria database", "space_group": "I4mm", "cell": {"a": 3.945, "c": 12.992}, "sites": [["Ba", "2a", 0, 0, 0], ["La", "2a", 0, 0, 0.2797], ["Cu", "2a", 0, 0, 0.6464], ["O", "2a", 0, 0, 0.462], ["O", "2a", 0, 0, 0.801], ["O", "4b", 0, 0.5, 0.1551]]}}, "notes_on_the_results": {"notes": ["Through its 9 O, Ba shares faces with 4 Ba, 1 La and 4 Cu, edges with 4 La, and corners with 4 Ba, 4 La and 1 Cu. Through its 9 O, La shares faces with 1 Ba, 4 La and 4 Cu, edges with 4 Ba, and corners with 4 Ba, 4 La and 1 Cu. Through its 6 O, Cu shares faces with 4 Ba and 4 La, and corners with 1 Ba, 1 La and 4 Cu (Cu–O–Cu 173°).", "Without a U, the gap in r²SCAN of a compound with moments on an open d shell can be several times too narrow."]}, "run_times": {"relaxation_and_ground_state": ["The learned potential PET-MAD, first guess at the structure, which DFT may not use (7 atoms): 13 s on 4 vCPUs (AMD EPYC).", "r²SCAN single point, 13 runs: from 10 s (7 atoms, 243 k-points, light settings) to 54 s (7 atoms, 972 k-points, spin-polarised) on 4 vCPUs (AMD EPYC), summing to 5.2 min.", "r²SCAN single point, 2 runs (14 atoms, spin-polarised): 11 s (200 k-points) and 17 s (144 k-points, light settings) on 16 vCPUs (AMD EPYC).", "r²SCAN relaxation, 3 runs (spin-polarised, 7 steps): from 13 s to 16 s (both of those: 7 atoms, 400 k-points) on 16 vCPUs (AMD EPYC), summing to 43 s.", "r²SCAN single point with band energies, 3 runs (14 atoms, 200 k-points, spin-polarised): from 17 s (bands at 22 k-points) to 27 s (bands at 128 k-points) on 16 vCPUs (AMD EPYC), summing to 65 s.", "Together these used 58 vCPU-minutes."]}}